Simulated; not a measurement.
{"formula": "Mg2Pd3Au2", "space_group": "C2/m", "property": "optical response and colour of a metal", "method": {"name": "r²SCAN", "program": "dft", "known_error": "In our tests on 21 metals, its reflectance near 633 nm missed the measured one by 4 percentage points in the median, but by 19 to 28 in copper, TiN and AuAl₂, and in an earlier test by 38 in VN."}, "notes": ["The spectrum is that of independent particles, without local fields or spin–orbit coupling. The free electrons' damping isn't calculated, but taken as 0.1 eV. The transitions between bands are smeared by 0.1 eV, and their lifetimes, which would smooth peaks and dips, are left out.", "A reflectance is a flat surface's at normal incidence, and the colour is that of its mirror reflection in daylight. They and ε are means over polarisations. The film is free-standing and has that mean ε, and the sunlight is AM1.5G. The sphere is far smaller than the wavelength, and a value for a range is a mean over photon energy.", "r²SCAN puts the filled d bands of Au too high, so any transitions from them begin too low, in a true metal by some tenths of an eV.", "The lowest plasmon is taken as the first energy at which ε₁ rises through zero with an ε₂ under 2, or under 5 if that zero is sharp."], "values": {"unscreened_plasma_energy_of_free_electrons_eV": 5.96, "least_unscreened_plasma_energy_over_polarisations_eV": 5.43, "polarisation_of_plasmon_and_onset": "in the direction in which the crystal conducts best", "lowest_plasmon_eV": null, "interband_onset_eV": null, "reflectance_percent": {"450 nm": 53, "550 nm": 54, "633 nm": 57, "650 nm": 58}, "permittivity_at_633_nm": {"ε1": -5.6, "ε2": 13}, "interband_ε2": {"0.5 eV": 75, "0.75 eV": 32, "1 eV": 20, "1.25 eV": 15, "1.5 eV": 13, "2 eV": 12, "3 eV": 9.5, "5 eV": 4.9}, "plasmonic_quality_−ε1/ε2_at_633_nm": 0.44, "colour_CIELAB": {"L*": 79, "a*": 1, "b*": 2, "C*": 2}, "sunlight_absorbed_by_an_opaque_piece_percent": 33, "daylight_through_a_10_nm_film_percent": 33, "width_of_hyperbolic_range_eV": 0.0, "absorption_of_a_small_sphere_in_water_um2_per_um3": {"400 to 700 nm": 22, "700 to 1350 nm": 5.7}, "mean_interband_ε2_from_800_to_2500_nm": 26}, "structure": {"cell": {"a": 8.849, "b": 4.034, "c": 6.412, "beta": 100.08}, "sites": [["Mg", "4i", 0.2966, 0, 0.8359], ["Pd", "2a", 0, 0, 0], ["Pd", "4i", 0.1372, 0, 0.4281], ["Au", "4i", 0.4153, 0, 0.2747]], "relaxed_in": "r²SCAN", "starting_structure": "a calculated one from the Alexandria database"}, "ground_state": {"method": "r²SCAN", "program": "dft", "energy_above_hull_meV_per_atom": 60, "magnetic_order": "none"}, "notes_on_the_results": {"notes": ["The free electrons' plasma energy is 5.96 eV (6.2 along b, 6.2 at 32° from a and 5.4 at 42° from c). The plasmon is given for light polarised in the direction in which the crystal conducts best. That polarisation's ε₁ first rises through zero at 7.15 eV, but with an ε₂ of 2.8 that is too damped to count as a plasmon. With such a loss a zero counts only if its width is under a fifth of its energy, and this one's width is 5.51 eV. That polarisation has no plasmon up to 24 eV.", "For light polarised in the direction in which the crystal conducts best, the ε₂ of the transitions between bands is already over 1 at 0.3 eV, the lowest energy that is looked at, so no onset is given.", "At 633 nm, by axis, ε is −9.0 + 14i along b, −6.0 + 12i at 33° from c and −1.8 + 12i at 43° from a. Depending on the polarisation, the reflectance runs from 49 to 64%, a contrast of 15 points.", "The absorption of a small sphere of it in water has no strong, clear peak between 0.5 and 5 eV, but rises to 90 μm² per μm³ by 5 eV. The sphere's plasmon needs ε₁ near −3.5 and a small ε₂.", "From 7.16 eV to 7.78 eV, ε₁ is negative for one polarisation and positive for another. But to count as hyperbolic it has to be larger in size than ε₂ in both, and no such range is 0.05 eV wide. Within that stretch it comes nearest at 7.44 eV, where ε is −0.21 + 3.0i at 42° from a and 0.25 + 2.7i along b."]}, "run_times": {"this_property": ["r²SCAN single point with independent-particle optics (7 atoms, 576 k-points, 108 bands, k·p interpolation between the k-points): 2.0 min on 4 vCPUs (AMD EPYC)."]}}